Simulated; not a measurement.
{"formula": "Au6Zn7", "space_group": "R-3m", "property": "relaxed structure and formation energy", "method": {"name": "r²SCAN", "program": "dft", "known_error": "On alloys and other crystals with few anions or none in our tests, it missed measured formation enthalpies by 0.05 eV per atom and volumes by 1.5% on average. Its competing phases and elements may have used any of our builds. Put on one zero, their energies agreed within 0.13 meV per atom in nine of ten, but about one magnetic run in fifty ended in another state."}, "notes": ["A learned potential took the relaxation's first steps, and DFT finished it. No distortion of lower symmetry was looked for, except any that an order of spins or orbitals brings, so the crystal may be unstable against one.", "The values with spin–orbit coupling rest on a further run, with no atom moved. All the others leave it out.", "The hull is built from a list of measured and predicted phases of these elements, in the same method. Most of those were relaxed by a learned potential and then loosely by DFT, which in a few left the potential's cell as it was.", "In our tests the cohesive energies of 22 transition metals missed by 0.4 eV per atom on average, and a compound carries its elements' errors in proportion.", "The states at the Fermi level are averaged over about 0.1 eV.", "A label such as Au1 counts that element's sites, in the structure's order.", "The formation energy is relative to fcc Au and hcp Zn.", "Our list of phases has no other structure of this formula, so none was compared."], "structure": {"cell": {"a": 5.152, "c": 26.495}, "sites": [["Au", "6c", 0, 0, 0.1681], ["Au", "6c", 0, 0, 0.3381], ["Au", "6c", 0, 0, 0.4474], ["Zn", "3a", 0, 0, 0], ["Zn", "18h", 0.1672, 0.8328, 0.7466]], "relaxed_in": "r²SCAN", "before_relaxation": {"source": "a calculated one from the Alexandria database", "space_group": "R-3m", "cell": {"a": 5.19, "c": 27.048}, "sites": [["Au", "6c", 0, 0, 0.1676], ["Au", "6c", 0, 0, 0.3392], ["Au", "6c", 0, 0, 0.448], ["Zn", "3a", 0, 0, 0], ["Zn", "18h", 0.1665, 0.8335, 0.7464]]}}, "values": {"formation_energy_eV_per_atom": -0.139, "energy_above_hull_meV_per_atom": 85, "cohesive_energy_eV_per_atom": 2.51, "band_gap_eV": 0.0, "states_at_fermi_level_per_eV_per_atom": 0.24, "unenhanced_sommerfeld_coefficient_mJ_per_K2_per_mol_of_atoms": 0.56, "density_g_per_cm3": 13.41, "volume_Å3_per_atom": 15.61, "magnetic_order": "none", "formation_energy_with_spin_orbit_eV_per_atom": -0.141, "band_gap_with_spin_orbit_eV": 0.0, "states_at_fermi_level_with_spin_orbit_per_eV_per_atom": 0.24, "dimensions_of_bonding": 3, "is_polar": false, "nearest_neighbours_Å": {"Zn–Zn": 2.57, "Au–Zn": 2.69}, "neighbours": {"Au1": "6 Zn (3 at 2.71 and 3 at 2.77 Å) and 9 Au (3 at 2.98, 3 at 3.27 and 3 at 3.30 Å)", "Au2": "12 Zn (3 at 2.69, 3 at 2.98 and 6 at 3.26 Å) and 4 Au (1 at 2.90 and 3 at 2.99 Å)", "Au3": "6 Zn at 2.73 Å and 8 Au (2 at 2.79 to 2.90 and 6 at 3.27 to 3.30 Å)", "Zn1": "6 Zn at 2.58 Å and 6 Au at 2.98 Å [distorted icosahedron]", "Zn2": "5 Zn (2 at 2.57 and 3 at 2.58 Å) and 7 Au (5 at 2.69 to 2.77 and 2 at 3.26 Å) [distorted icosahedron]"}, "lowest_mixture_of_other_formulas": [{"formula": "AuZn", "space_group": "P2_13", "share_of_atoms": 0.846, "formation_energy_eV_per_atom": -0.232, "structure_is_by_analogy": true}, {"formula": "AuZn3", "space_group": "Pm-3n", "share_of_atoms": 0.154, "formation_energy_eV_per_atom": -0.18, "structure_is_from": "the Materials Project"}], "energy_above_that_mixture_meV_per_atom": 85}, "notes_on_the_results": {"notes": ["The AuZn in the mixture lies 10 meV per atom below a measured form, which is in space group Pm-3m (COD 1510322).", "No lower state came from starting with parallel spins."]}, "run_times": {"relaxation_and_ground_state": ["The learned potential PET-MAD, first guess at the structure, which DFT may not use (13 atoms): 10 s on 4 vCPUs (AMD EPYC).", "r²SCAN single point, 5 runs (13 atoms): from 6 s (196 k-points, light settings) to 13 s (500 k-points) on 4 vCPUs (AMD EPYC), summing to 50 s.", "r²SCAN relaxation, 2 runs (13 atoms): 10 s (196 k-points, 6 steps) and 14 s (500 k-points, 4 steps) on 16 vCPUs (Intel Xeon).", "r²SCAN single point with band energies (13 atoms, 256 k-points, bands at 150 k-points): 9 s on 16 vCPUs (AMD EPYC).", "r²SCAN single point with density of states (13 atoms, 108 k-points, 864-point k-mesh for the density of states): 8 s on 16 vCPUs (AMD EPYC).", "r²SCAN+SOC single point with density of states (13 atoms, 108 k-points, 864-point k-mesh for the density of states): 33 s on 16 vCPUs (Intel Xeon).", "Together these used 24 vCPU-minutes."]}}